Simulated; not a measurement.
{"formula": "NbC", "space_group": "Fm-3m", "property": "sound speeds, the Debye temperature, and rough estimates of the thermal conductivity", "method": {"name": "Christoffel's equation for sound, starting from the crystal as relaxed in OFR2", "program": "VASP 6.6.1", "run_in": "OFR2", "by_quantity": ["Debye temperature, longitudinal speed of sound, transverse speed of sound: OFR2, from the elastic constants"], "in_general": "The elastic constants, from strained cells in the ground state's own method, give the speeds and the Debye temperature. Cahill's model gives the conductivity of a glass, and Slack's formula a rough one for the crystal, with no scattering calculated and the anharmonicity guessed from Poisson's ratio. In our test on 51 measured crystals, with r²SCAN's elastic constants, Slack's was typically off by a factor of 2.6, either way. The ground state's own program gives the stresses. Our own scripts fit the elastic constants to them, and apply the published formulas."}, "values": {"longitudinal_sound_speed_of_a_polycrystal_in_km/s": 8.7, "shear_sound_speed_of_a_polycrystal_in_km/s": 5.18, "Debye_mean_of_the_sound_speeds_in_km/s": 5.71, "highest_sound_speed_in_any_direction_in_km/s": 9.33, "lowest_sound_speed_in_any_direction_in_km/s": 4.73, "acoustic_impedance_of_a_polycrystal_in_MRayl": 67.6, "Debye_temperature_from_the_elastic_constants_in_K": 760, "least_lattice_thermal_conductivity_at_300_K_by_Cahill's_model_in_W/(m_K)": 1.51, "lattice_thermal_conductivity_at_300_K_by_Slack's_formula_in_W/(m_K)": null}, "structure": {"cell": {"a": 4.476}, "sites": [["Nb", "4a", 0, 0, 0], ["C", "4b", 0.5, 0.5, 0.5]], "relaxed_in": "OFR2", "starting_structure": "a measured one from the Crystallography Open Database"}, "notes_on_the_results": {"notes": ["Sound, from the elastic constants by VASP's OFR2: in a polycrystal 8.70 km/s lengthwise and 5.18 in shear, from a bulk modulus of 310 GPa, a shear modulus of 209 GPa and a density of 7.77 g/cm³. Its acoustic impedance is 67.6 MRayl.", "The three waves' speeds in km/s are 9.33, 4.73 and 4.73 along a. Over all directions they range from 4.73 to 9.33.", "Debye temperature: 760 K, from a mean speed of 5.71 km/s, which is over the single crystal's directions and weights the slowest waves most.", "Cahill's model gives 1.51 W/(m K) at 300 K for the conductivity that its lattice would have as a glass, which is roughly the least that it could have.", "In OFR2 it is a metal, whose electrons carry and scatter heat, so Slack's estimate is left out."]}, "run_times": {"this_calculation": ["The learned potential PET-OMat, finite-difference Hessian to precondition DFT's relaxation, 2 runs (2 atoms): 1 s each on 4 vCPUs (AMD EPYC).", "VASP, OFR2 relaxation in a fixed cell for the elastic constants, 2 runs (2 atoms, 26×26×26 k-mesh, 1 step): 5.9 to 6.9 min each on 16 vCPUs (Intel Xeon).", "Together these used 3.4 vCPU-hours."]}}